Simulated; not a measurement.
{"formula": "NbCoNi2", "space_group": "P4/mmm", "property": "orbital make-up of the electronic states", "method": {"name": "r²SCAN, with Löwdin's projections of the states", "program": "our DFT code", "known_error": "In our tests on 61 crystals, our DFT code and VASP agreed within 0.05 eV on a centre and 1 point on a share nine times in ten, but another choice of orbitals often changes a share by 10 to 60% of itself, and typically moves a centre by 0.1 eV, or by 0.3 for an early metal's d and 0.7 for a metal's p."}, "notes": ["Our DFT code projects the states on free atoms' orbitals, made orthogonal by Löwdin's method, and our own script averages over energy, so counts and shares are approximate.", "A shell's centre is the mean energy of the middle 80% of its filled states, over all its element's atoms, and its marks are the means around their 10% and 90% points. Its count includes its share of the bonds, so a formally empty shell has one too.", "Energies are from the Fermi level, and states are counted down to −12 eV, or −17 for Nb 4d. A shell may have gaps between its marks, so its centre is a mean and needn't be a level. Weight in a distant band can pull a mark far out, and the centre too.", "Densities of states are of both spins, and are converged to about 5%, except beside narrow peaks and in dips. Those at the Fermi level are averaged over about 0.1 eV, so beside a steep edge they take in its tail.", "The rest of the states lies in shells that aren't named, such as most elements' outer s, or in no orbital, as between the atoms. Most metals' empty p shells aren't projected on, so their neighbours' counts and shares take in part of that weight.", "The remaining notes are on the crystal's structure and ground state.", "r²SCAN puts the magnetic metals Cr, Fe and Co too low in energy beside many of their compounds, so one that has been made can seem unstable, most of all where that element is among its competing phases."], "values": {"filled_shells": {"Nb 4d": {"electrons_per_atom": 4.4, "centre_eV": -3.88, "lower_mark_eV": -5.6, "upper_mark_eV": -1.7}, "Co 3d": {"electrons_per_atom": 7.9, "centre_eV": -2.28, "lower_mark_eV": -4.3, "upper_mark_eV": -0.9}, "Ni 3d": {"electrons_per_atom": 8.8, "centre_eV": -2.7, "lower_mark_eV": -4.4, "upper_mark_eV": -1.2}}, "states_at_the_fermi_level_per_eV_per_atom": 0.15, "mean_states_per_eV_per_atom_in_ranges_from_the_fermi_level": {"−1.5 to 0 eV": 0.85, "−0.3 to 0 eV": 0.1, "0 to 0.3 eV": 0.53, "0 to 1.5 eV": 1.19}, "shares_at_the_fermi_level_percent": {"Nb 4d": 42, "Ni 3d": 28, "Co 3d": 17, "the rest": 13}, "states_at_the_fermi_level_per_eV_per_atom_of_its_element": {"Nb 4d": 0.25, "Co 3d": 0.1, "Ni 3d": 0.084}}, "structure": {"cell": {"a": 3.565, "c": 3.746}, "sites": [["Nb", "1a", 0, 0, 0], ["Co", "1c", 0.5, 0.5, 0], ["Ni", "2e", 0, 0.5, 0.5]], "relaxed_in": "r²SCAN", "starting_structure": "a calculated one from the Alexandria database"}, "ground_state": {"method": "r²SCAN", "program": "our DFT code", "energy_above_hull_meV_per_atom": 50, "magnetic_order": "none"}, "notes_on_the_results": {"notes": ["Within 1.5 eV of the Fermi level the density of states, per eV and atom and averaged over about 0.1 eV, is highest (2.17) at +0.55 eV. It stays above half of that from +0.28 to +1.08 eV. Within 1.5 eV of the Fermi level it is lowest (0.096) at −0.20 eV.", "The remaining notes are on the crystal's structure and ground state.", "Another structure of this formula, one built by analogy with a form of TaCoNi₂, in space group Amm2, lies 36 meV per atom below the crystal."]}, "run_times": {"this_property": ["Our DFT code, r²SCAN single point with density of states (4 atoms, 10×10×10 k-mesh, 18×18×18 k-mesh for the density of states): 33 s on 4 vCPUs (Intel Xeon)."]}}